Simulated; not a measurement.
{"formula": "CaInBi4", "space_group": "Cmcm", "property": "electric field gradients and quadrupole couplings", "method": {"name": "r²SCAN+rVV10", "program": "dft", "known_error": "In our tests on 74 crystals, 83 quadrupole couplings of various elements lay typically 10% from the measured ones, and within 25% four times in five, though small ones can be far off."}, "notes": ["The gradients are for atoms at rest. Vzz is the tensor's principal value of largest size. A coupling is the size of eQVzz/h, for the isotope's tabulated quadrupole moment Q (Stone, IAEA, INDC(NDS)-0833, 2021, and for Bi arXiv:2503.19488). A site's number counts its element's sites in the structure's order. The gradients are calculated with harder PAW data than usual, which can change the gradients at elements other than Bi by about a tenth.", "Spin–orbit coupling is left out, which can move the gradients at and beside In and Bi. In our tests it moved some heavy elements' by next to nothing, and Bi's in Bi₂Se₃ by over half."], "caution": "Some of these results are doubtful; see the notes after them.", "structure": {"cell": {"a": 6.66, "b": 18.138, "c": 6.235}, "sites": [["Ca", "4c", 0, 0.1795, 0.25], ["In", "4c", 0, 0.675, 0.25], ["Bi", "8g", 0.2382, 0.5149, 0.25], ["Bi", "8g", 0.2685, 0.3374, 0.25]], "relaxed_in": "r²SCAN+rVV10", "starting_structure": "a calculated one from the Alexandria database"}, "values": {"sites": {"Ca": {"Vzz_1e21_V_per_m2": -0.72, "asymmetry": 0.89, "isotope": "43Ca", "quadrupole_coupling_size_MHz": 0.714, "highest_NQR_line_MHz": 0.14}, "In": {"Vzz_1e21_V_per_m2": 10.6, "asymmetry": 0.5, "isotope": "115In", "quadrupole_coupling_size_MHz": 197, "highest_NQR_line_MHz": 32.2}, "Bi1": {"Vzz_1e21_V_per_m2": -22.6, "asymmetry": 0.67, "Vzz_axis": "towards a neighbouring Ca", "isotope": "209Bi", "quadrupole_coupling_size_MHz": 231, "highest_NQR_line_MHz": 37.1}, "Bi2": {"Vzz_1e21_V_per_m2": 44.3, "asymmetry": 0.81, "Vzz_axis": "at 29° to its shortest bond (to Bi)", "isotope": "209Bi", "quadrupole_coupling_size_MHz": 452, "highest_NQR_line_MHz": 71.2}}}, "ground_state": {"method": "r²SCAN+rVV10", "program": "dft", "energy_above_hull_meV_per_atom": 122, "magnetic_order": "none"}, "notes_on_the_results": {"notes": ["At Bi1, a coarser mesh of k-points changes the gradient by 10%.", "By Löwdin's projections, Bi1's p orbital along the axis of Vzz holds 1.14 electrons, and the two across it 1.00 each on average; Bi2's p orbital along the axis of Vzz holds 0.95 electrons, and the two across it 1.18 each on average. These counts move charge from anions to cations, so they compare only between sites with like neighbours, and to about 0.03 electron. In our tests such counts followed large changes of a gradient, but not always those of about 10%.", "At Ca and In, a coarser mesh of k-points may change the gradient by up to a quarter, or by 0.04 × 10²¹ V/m² where it is small.", "Where the asymmetry is near 1, Vzz's sign and axis say little.", "The remaining notes are on the crystal's structure and ground state.", "The crystal's relaxation moved far from the starting structure."]}, "run_times": {"this_property": ["r²SCAN+rVV10 single point with electric field gradients, 2 runs (12 atoms, 800 eV cutoff): 59 s (240 k-points) and 95 s (480 k-points) on 16 vCPUs (Intel Xeon).", "r²SCAN+rVV10 single point (12 atoms, 240 k-points): 23 s on 16 vCPUs (Intel Xeon).", "Together these used 47 vCPU-minutes."]}}